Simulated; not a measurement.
{"formula": "Hf4CoGa", "space_group": "P4/mcc", "property": "altermagnetism and spin splitting", "method": {"name": "r²SCAN", "program": "dft", "known_error": "Its classing of a given order agreed with a second analysis for all 137 antiferromagnets in our tests, so it is as sure as the calculated order and structure."}, "notes": ["In the calculated order, spins are opposed in half of the Co–Co pairs at 2.70 Å. The real crystal's pattern can be another.", "The values leave out spin–orbit coupling.", "The remaining notes are on the crystal's structure and ground state.", "r²SCAN puts the magnetic metals Cr, Fe and Co too low in energy beside many of their compounds, so one that has been made can seem unstable, most of all where that element is among its competing phases."], "caution": "The crystal's structure or ground state is in some doubt; see the notes after the results.", "structure": {"cell": {"a": 6.469, "c": 5.392}, "sites": [["Hf", "8m", 0.1504, 0.3221, 0], ["Co", "2a", 0, 0, 0.25], ["Ga", "2c", 0.5, 0.5, 0.25]], "relaxed_in": "r²SCAN", "starting_structure": "a calculated one from the Alexandria database"}, "values": {"is_altermagnet": false, "largest_spin_moment_within_a_sphere_μB": 0.16}, "ground_state": {"method": "r²SCAN", "program": "dft", "energy_above_hull_meV_per_atom": 51, "magnetic_order": "antiferromagnetic", "kind_of_order_is_decided_in_this_method": false}, "notes_on_the_results": {"notes": ["It isn't an altermagnet, since a translation takes one spin's atoms to the other's, which makes the two spins' bands the same at every k-point. None of the orders that were searched is one.", "The remaining notes are on the crystal's structure and ground state.", "The magnetic order is undecided, since the lowest states are too close to rank with confidence. DFT often gives a metal weak moments that the real one lacks, so this one's may not be real."]}}